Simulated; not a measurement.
{"formula": "Ti3Mn2Ge3", "space_group": "P6_3/mcm", "property": "orbital make-up of the electronic states", "method": {"name": "r²SCAN, with Löwdin's projections of the states", "program": "our DFT code", "known_error": "In our tests on 61 crystals, our DFT code and VASP agreed within 0.05 eV on a centre and 1 point on a share nine times in ten, but another choice of orbitals often changes a share by 10 to 60% of itself, and typically moves a centre by 0.1 eV, or by 0.3 for an early metal's d and 0.7 for a metal's p."}, "notes": ["Our DFT code projects the states on free atoms' orbitals, made orthogonal by Löwdin's method, and our own script averages over energy, so counts and shares are approximate.", "A shell's centre is the mean energy of the middle 80% of its filled states, over all its element's atoms, and its marks are the means around their 10% and 90% points. Its count includes its share of the bonds, so a formally empty shell has one too.", "Energies are from the Fermi level, and states are counted down to −12 eV, or −17 for Ti 3d, Ge 4s and Ge 4p. A shell may have gaps between its marks, so its centre is a mean and needn't be a level. Weight in a distant band can pull a mark far out, and the centre too.", "Densities of states are of both spins, and are converged to about 5%, except beside narrow peaks and in dips. Those at the Fermi level are averaged over about 0.1 eV, so beside a steep edge they take in its tail.", "The rest of the states lies in shells that aren't named, such as most elements' outer s, or in no orbital, as between the atoms. Most metals' empty p shells aren't projected on, so their neighbours' counts and shares take in part of that weight.", "The remaining notes are on the crystal's structure and ground state.", "r²SCAN can give a metal moments that are too large, or that the real one lacks, and can choose the wrong order."], "caution": "The crystal's structure or ground state is in some doubt; see the notes after the results.", "values": {"filled_shells": {"Ti 3d": {"electrons_per_atom": 3.0, "centre_eV": -1.82, "lower_mark_eV": -5.1, "upper_mark_eV": -0.5}, "Mn 3d": {"electrons_per_atom": 5.7, "centre_eV": -2.86, "lower_mark_eV": -4.7, "upper_mark_eV": -0.9}, "Ge 4s": {"electrons_per_atom": 1.4, "centre_eV": -9.53, "lower_mark_eV": -11.2, "upper_mark_eV": -5.5}, "Ge 4p": {"electrons_per_atom": 3.3, "centre_eV": -3.69, "lower_mark_eV": -6.4, "upper_mark_eV": -1.4}}, "states_at_the_fermi_level_per_eV_per_atom": 0.36, "mean_states_per_eV_per_atom_in_ranges_from_the_fermi_level": {"−1.5 to 0 eV": 0.66, "−0.3 to 0 eV": 0.33, "0 to 0.3 eV": 0.78, "0 to 1.5 eV": 0.93}, "shares_at_the_fermi_level_percent": {"Ti 3d": 57, "Mn 3d": 29, "Ge 4p": 9, "Ge 4s": 1, "the rest": 4}, "states_at_the_fermi_level_per_eV_per_atom_of_its_element": {"Ti 3d": 0.56, "Mn 3d": 0.42, "Ge 4s": 0.006, "Ge 4p": 0.084}}, "structure": {"cell": {"a": 7.384, "c": 5.142}, "sites": [["Ti", "6g", 0.2461, 0, 0.25], ["Mn", "4d", "1/3", "2/3", 0], ["Ge", "6g", 0.6044, 0, 0.25]], "relaxed_in": "r²SCAN", "starting_structure": "a calculated one from the Alexandria database"}, "ground_state": {"method": "r²SCAN", "program": "our DFT code", "energy_above_hull_meV_per_atom": 83, "magnetic_order": "antiferromagnetic"}, "notes_on_the_results": {"notes": ["Within 1.5 eV of the Fermi level the density of states, per eV and atom and averaged over about 0.1 eV, is highest (1.27) at +0.40 eV. Within 1.5 eV of the Fermi level it is lowest (0.27) at −0.10 eV.", "The remaining notes are on the crystal's structure and ground state.", "A non-collinear magnetic order, of which none was calculated, is likely to be lower.", "In its magnetic order, a distortion shifts atoms by up to 0.01 Å, which is averaged out in the structure that is given."]}, "run_times": {"this_property": ["Our DFT code, r²SCAN single point with density of states (32 atoms, 144 k-points, 847-point k-mesh for the density of states, spin-polarised): 3.1 min on 16 vCPUs (AMD EPYC)."]}}